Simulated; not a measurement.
{"formula": "TlAg2TaS4", "space_group": "Ama2", "property": "orbital make-up of the electronic states", "method": {"name": "r²SCAN+rVV10, with Löwdin's projections of the states", "program": "our DFT code", "known_error": "In our tests on 61 crystals, our DFT code and VASP agreed within 0.05 eV on a centre and 1 point on a share nine times in ten, but another choice of orbitals often changes a share by 10 to 60% of itself, and typically moves a centre by 0.1 eV, or by 0.3 for an early metal's d and 0.7 for a metal's p."}, "notes": ["Our DFT code projects the states on free atoms' orbitals, made orthogonal by Löwdin's method, and our own script averages over energy, so counts and shares are approximate.", "A shell's centre is the mean energy of the middle 80% of its filled states, over all its element's atoms, and its marks are the means around their 10% and 90% points. Its count includes its share of the bonds, so a formally empty shell has one too.", "Energies are from the valence-band top, and states are counted down to −12 eV, or −17 for Tl 6s, Tl 6p, Ta 5d and S 3p. A shell may have gaps between its marks, so its centre is a mean and needn't be a level. Weight in a distant band can pull a mark far out, and the centre too.", "The shares of the highest filled and the lowest empty state are means over any states that are degenerate with them. Those within 0.3 eV can differ, since a flatter band nearby can outweigh that state.", "The rest of the states lies in shells that aren't named, such as most elements' outer s, or in no orbital, as between the atoms. Most metals' empty p shells aren't projected on, so their neighbours' counts and shares take in part of that weight.", "These states are calculated without spin–orbit coupling, which would split Ta 5d and Tl 6p.", "The remaining notes are on the crystal's structure and ground state.", "r²SCAN+rVV10 puts Cu's and Ag's filled d levels too high, so such a compound's gap is typically 0.6 to 1.1 eV too narrow, and can close.", "With spin–orbit coupling a gap in r²SCAN+rVV10 is usually too narrow, so it needn't be nearer the real one than the gap without."], "structure": {"cell": {"a": 7.49, "b": 19.193, "c": 5.927}, "sites": [["Tl", "4b", 0.25, 0.192, 0], ["Ag", "4a", 0, 0, 0.2154], ["Ag", "4b", 0.25, 0.3731, 0.157], ["Ta", "4b", 0.25, 0.3807, 0.6545], ["S", "4b", 0.25, 0.2796, 0.4536], ["S", "4b", 0.25, 0.478, 0.4229], ["S", "8c", -0.0043, 0.3793, 0.8758]], "relaxed_in": "r²SCAN+rVV10", "starting_structure": "a calculated one from the Open Quantum Materials Database"}, "values": {"filled_shells": {"Tl 6s": {"electrons_per_atom": 2.0, "centre_eV": -4.6, "lower_mark_eV": -5.7, "upper_mark_eV": -1.9}, "Tl 6p": {"electrons_per_atom": 0.8, "centre_eV": null, "lower_mark_eV": null, "upper_mark_eV": -1.0}, "Ag 4d": {"electrons_per_atom": 9.7, "centre_eV": -3.64, "lower_mark_eV": -4.9, "upper_mark_eV": -1.7}, "Ta 5d": {"electrons_per_atom": 3.8, "centre_eV": null, "lower_mark_eV": null, "upper_mark_eV": -1.8}, "S 3p": {"electrons_per_atom": 4.6, "centre_eV": -2.7, "lower_mark_eV": -4.9, "upper_mark_eV": -0.6}}, "shares_within_0.3_eV_of_the_valence_band_top_percent": {"S 3p": 71, "Ag 4d": 24, "Ta 5d": 2, "Tl 6p": 1, "Tl 6s": 1, "the rest": 2}, "shares_within_0.3_eV_of_the_conduction_band_bottom_percent": {"Ta 5d": 33, "Tl 6p": 30, "S 3p": 15, "Ag 4d": 3, "the rest": 19}, "shares_of_the_highest_filled_state_percent": {"S 3p": 75, "Ag 4d": 22, "Ta 5d": 1, "the rest": 1}, "shares_of_the_lowest_empty_state_percent": {"Tl 6p": 47, "Ta 5d": 10, "S 3p": 9, "Ag 4d": 2, "the rest": 33}}, "ground_state": {"method": "r²SCAN+rVV10", "program": "our DFT code", "energy_above_hull_meV_per_atom": 43, "magnetic_order": "none"}, "notes_on_the_results": {"notes": ["Part of Tl 6p lies far down, among the s bands, which pull its lower mark down to −12.7 eV, and can pull its centre too, which comes out at −4.23 eV, so neither is given as a value.", "Part of Ta 5d lies far down, among the s bands, which pull its lower mark down to −9.3 eV, and can pull its centre too, which comes out at −3.40 eV, so neither is given as a value."]}, "run_times": {"this_property": ["Our DFT code, r²SCAN+rVV10 single point with density of states (16 atoms, 100 k-points, 800-point k-mesh for the density of states): 2.7 min on 16 vCPUs (Intel Xeon)."]}}